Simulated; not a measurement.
{"formula": "Nb5Te4", "space_group": "I4/m", "property": "plasma frequency and Fermi velocity", "method": {"name": "r²SCAN", "program": "The DFT code and BoltzTraP2 26.3.1", "known_error": "In our tests on 28 metals, its plasma frequencies missed the measured ones by 13% in the median and were mostly too high, most of all in the magnets Fe and FeSn, at 1.7 and 2.6 times the measured."}, "notes": ["BoltzTraP2 interpolated the bands from 143 irreducible k-points. The sums over the Fermi surface are at 300 K, without spin–orbit coupling. The plasma frequency is Drude's, unscreened. All electrons are taken to have one mean free path λ, which isn't calculated. Correlations that make electrons heavier are left out.", "The remaining notes are on the crystal's structure and ground state.", "A real form can lie above another if it is made at high pressure or temperature. DFT can also misrank two forms, as r²SCAN puts rutile above anatase, and hcp Co above bcc."], "values": {"plasma_frequency_eV": 2.72, "rms_fermi_velocity_1e5_m_per_s": 3.38, "resistivity_times_mean_free_path_1e-16_ohm_m2": 24.3, "lowest_plasma_frequency_eV": 2.47, "highest_plasma_frequency_eV": 3.16, "resistivity_times_mean_free_path_along_best_axis_1e-16_ohm_m2": 16.6, "resistivity_times_mean_free_path_along_worst_axis_1e-16_ohm_m2": 31.7}, "structure": {"cell": {"a": 10.377, "c": 3.709}, "sites": [["Nb", "2a", 0, 0, 0], ["Nb", "8h", 0.3131, 0.382, 0], ["Te", "8h", 0.0624, 0.2844, 0]], "relaxed_in": "r²SCAN", "starting_structure": "a measured one from the Crystallography Open Database"}, "ground_state": {"method": "r²SCAN", "program": "dft", "energy_above_hull_meV_per_atom": 17, "magnetic_order": "none"}, "notes_on_the_results": {"notes": ["The plasma frequency is 2.47 eV in the ab plane and 3.16 along c, with a root mean square of 2.72.", "The resistivity times λ is 31.7 × 10⁻¹⁶ Ω m² in the ab plane and 16.6 along c, with a harmonic mean of 24.3.", "The remaining notes are on the crystal's structure and ground state.", "The crystal lies 17 meV per atom above another structure of this formula, one from the Materials Project in space group I4/m too, with much the same sites but 8% larger in volume."]}, "run_times": {"this_property": ["r²SCAN single point with band energies (9 atoms, 324 k-points, bands at 56 k-points): 16 s on 4 vCPUs (AMD EPYC).", "r²SCAN single point with band energies, 2 runs (9 atoms, 324 k-points): 13 s (bands at 320 k-points) and 15 s (bands at 143 k-points) on 16 vCPUs.", "BoltzTraP2, band interpolation and Boltzmann transport, 2 runs (9 atoms, 6 bands): 3 s (56 irreducible k-points) and 4 s (143 irreducible k-points) on 4 vCPUs (AMD EPYC).", "Together these used 9.0 vCPU-minutes."]}}